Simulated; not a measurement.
{"formula": "Sb4O5Br2", "space_group": "P2_1/c", "property": "electronic permittivity and Born charges", "method": {"name": "HSE06 perturbation theory, with the ions held, on the structure from r²SCAN", "program": "dft", "known_error": "In our tests of HSE06 on 19 crystals without moments, the electronic permittivity was typically 2% from the measured one, and at worst 35% too low."}, "notes": ["The indices and the reflectance, at normal incidence, hold well below the gap and above the vibrations, and the polarisability is by Clausius and Mossotti's relation. A single permittivity is a mean over directions, and the single index and the reflectance follow from the mean electronic permittivity. The principal indices are listed lowest first, and the birefringence is their spread.", "Tensors have x along a and y in the plane of a and b, and a Born tensor is that of the atom at its site's listed position, with a row for each direction of the field. An element's sites are numbered in the structure's order.", "The structure's stability wasn't tested in HSE06.", "The values leave out spin–orbit coupling.", "The remaining notes are on the crystal's structure and ground state.", "The gap in r²SCAN is typically 20 to 30% too narrow, by our tests.", "With spin–orbit coupling a gap in r²SCAN is usually too narrow, so it needn't be nearer the real one than the gap without."], "caution": "Some of these results are doubtful; see the notes after them.", "values": {"electronic_permittivity": 4.74, "refractive_index": 2.18, "principal_refractive_indices": [2.117, 2.188, 2.226], "birefringence": 0.11, "reflectance_below_the_gap": 0.137, "electronic_polarisability_Å3_per_formula_unit": 30.9, "electronic_permittivity_tensor": [[4.73, 0, -0.12], [0, 4.96, 0], [-0.12, 0, 4.54]], "born_charges_e": [{"site": "Sb1", "mean": 4.29, "tensor": [[4.06, 0.05, -0.35], [0.29, 4.29, 0.17], [-0.51, 0.3, 4.53]]}, {"site": "Sb2", "mean": 4.04, "tensor": [[4.39, -0.63, -0.07], [-1.09, 4.09, 0.41], [0.12, 0.06, 3.63]]}, {"site": "O1", "mean": -2.42, "tensor": [[-2.09, -1.17, -0.7], [-2.03, -3.56, -1.4], [-0.84, -0.96, -1.61]]}, {"site": "O2", "mean": -2.64, "tensor": [[-2.62, -0.53, 0.69], [-1.33, -1.96, -0.79], [1.03, -0.91, -3.35]]}, {"site": "O3", "mean": -2.67, "tensor": [[-2.69, 0.98, 0.05], [1.82, -2.62, 0.95], [-0.26, 1.55, -2.69]]}, {"site": "Br", "mean": -1.81, "tensor": [[-2.09, 0.7, 0.03], [0.54, -2.02, 0.14], [0.05, 0.23, -1.32]]}]}, "structure": {"cell": {"a": 6.728, "b": 5.199, "c": 13.48, "beta": 98.48}, "sites": [["Sb", "4e", 0.171, 0.2236, 0.5551], ["Sb", "4e", 0.1942, 0.6103, 0.7993], ["O", "2a", 0, 0, 0], ["O", "4e", 0.0677, 0.0064, 0.4187], ["O", "4e", 0.067, 0.1643, 0.2093], ["Br", "4e", 0.484, 0.2089, 0.8824]], "relaxed_in": "r²SCAN", "starting_structure": "a measured one from the Crystallography Open Database"}, "ground_state": {"method": "r²SCAN", "program": "dft", "energy_above_hull_meV_per_atom": 0, "magnetic_order": "none"}, "notes_on_the_results": {"notes": ["Those differ slightly, which adds to the error of any difference between the runs, and can by itself fail a check.", "The field's k-mesh was a little too coarse. So HSE06's response is corrected by two thirds of the change that r²SCAN shows from that mesh to a converged one, since HSE06's electronic permittivity changed by about that share in our tests. Uncorrected, the mean electronic permittivity is 4.68.", "Light that passes straight through the layers has indices of 2.138 and 2.226, which differ by 0.088."]}, "run_times": {"this_property": ["HSE06 single point (22 atoms, 9 k-points): 11 s on 16 vCPUs (Intel Xeon).", "HSE06 DFPT permittivity and Born charges with their ground state (22 atoms, 9 k-points): 11 min on 16 vCPUs (Intel Xeon).", "r²SCAN DFPT permittivity and Born charges with their ground state (22 atoms, 9 k-points): 63 s on 16 vCPUs (Intel Xeon).", "r²SCAN DFPT permittivity and Born charges with their ground state (22 atoms, 24 k-points, further k-points of its own for the field's response): 12 s on 16 vCPUs (AMD EPYC).", "Together these used 3.4 vCPU-hours."]}}